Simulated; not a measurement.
{"formula": "Tl2CuI2F2", "space_group": "P-1", "property": "magnetic ground state among collinear orders", "method": {"name": "r²SCAN+U+rVV10 (U = 3 eV on Cu)", "program": "dft", "known_error": "It can choose the wrong order, or give one to a crystal that really has none, and on three antiferromagnets of divalent Cu in our tests, r²SCAN with a U made the strongest coupling 1.3 to 1.9 times the measured one. Its competing phases and elements may have used any of our builds. Put on one zero, their energies agreed within 0.13 meV per atom in nine of ten, but about one magnetic run in fifty ended in another state."}, "notes": ["The moments are spins alone, and a site's is that within a sphere whose radius is about 0.4 of its atom's shortest bond.", "The values with spin–orbit coupling rest on a further run, with no atom moved and the spins started along c. All the others leave it out.", "In our tests on five chlorides and bromides, the gap in r²SCAN with a U was up to 1.5 eV too narrow. We have tested no fluoride, whose gap may be several eV too narrow.", "With spin–orbit coupling a gap in r²SCAN+U+rVV10 is usually too narrow, so it needn't be nearer the real one than the gap without.", "Where Cu is beyond divalent, the gap and the moments can be false: r²SCAN with a U gave both to LaCuO₃, whose films are paramagnetic metals (Wang et al., arXiv:2504.07369, 2025)."], "caution": "Some of these results are doubtful; see the notes after them.", "values": {"magnetic_order": "antiferromagnetic", "kind_of_order_is_decided_in_this_method": true, "net_moment_μB_per_formula_unit": 0.0, "site_moments_μB": {"Cu": [0.61, -0.61], "I": [0.07, -0.07], "F": [0.06, -0.06]}, "with_spin_orbit": {"sizes_of_spin_moments_μB": {"Cu": 0.6}}, "without_it_on_the_same_k_points": {"sizes_of_spin_moments_μB": {"Cu": 0.61}}, "list_of_orders": [{"order": "the ground state's order (spins opposed in none of the Cu–Cu pairs at 4.30 Å, none at 6.60 Å and all at 7.06 Å)", "energy_meV_per_magnetic_atom": -9.9}, {"order": "spins opposed in all of the Cu–Cu pairs at 4.30 Å, all at 6.60 Å and none at 7.06 Å", "energy_meV_per_magnetic_atom": -9.1}, {"order": "spins opposed in all of the Cu–Cu pairs at 4.30 Å, none at 6.60 Å and none at 7.06 Å", "energy_meV_per_magnetic_atom": -6.8}, {"order": "spins opposed in none of the Cu–Cu pairs at 4.30 Å, all at 6.60 Å and none at 7.06 Å", "energy_meV_per_magnetic_atom": -5.8}, {"order": "parallel spins", "energy_meV_per_magnetic_atom": 0}]}, "structure": {"cell": {"a": 4.298, "b": 6.598, "c": 7.054, "alpha": 99.85, "beta": 104.68, "gamma": 105.93}, "sites": [["Tl", "2i", 0.4378, 0.6294, 0.2605], ["Cu", "1a", 0, 0, 0], ["I", "2i", 0.226, 0.8225, 0.7067], ["F", "2i", 0.0948, 0.2648, 0.9279]], "relaxed_in": "r²SCAN+U+rVV10 (U = 3 eV on Cu)", "starting_structure": "a calculated one from the Alexandria database"}, "ground_state": {"method": "r²SCAN+U+rVV10", "program": "dft", "energy_above_hull_meV_per_atom": 42}, "notes_on_the_results": {"notes": ["By their coarse meshes of k-points, the list's energies can be several meV off.", "Spins are parallel out to 6.82 Å, and opposed in all of the Cu–Cu pairs at 7.05 Å and in all at 7.27 Å. The spins form alternating (001) layers, 6.6 Å apart.", "This is the lowest state found from nine collinear starts. The list's distances and energies, per Cu, are from rougher runs with fewer k-points, on the structure relaxed from parallel spins. With the two compared states relaxed and with the full k-points, this state lies 9.9 meV per Cu below parallel spins. The list leaves out further states, from −5.6 up.", "The electrons with a U may settle in several states, and this is the lowest that a search found in this cell."]}}